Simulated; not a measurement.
{"formula": "Ba2PtGe", "space_group": "Amm2", "property": "Bader charges", "method": {"name": "r²SCAN, with Bader's analysis of the density", "program": "our DFT code", "known_error": "In our tests on over 100 crystals, our DFT code's and VASP's mean charges of an element differed by 0.01 e in the median, and by about 0.3 e at most, in perchlorates, where our DFT code's match a calculation with all the electrons."}, "notes": ["A Bader charge is not an oxidation state: in a salt it's usually smaller, and in an alloy it also counts how the atoms share the space.", "Our own script averages the atoms' charges, and gives any maximum of the density on a bond between two like atoms of a non-metal or metalloid to those atoms.", "Electrons between the atoms, as in an electride, count as an atom's unless the density has a maximum there.", "The values leave out spin–orbit coupling."], "structure": {"cell": {"a": 4.64, "b": 5.045, "c": 10.918}, "sites": [["Ba", "2a", 0, 0, 0], ["Ba", "2b", 0.5, 0, 0.2962], ["Pt", "2a", 0, 0, 0.6957], ["Ge", "2b", 0.5, 0, 0.6082]], "relaxed_in": "r²SCAN", "starting_structure": "a calculated one from the Alexandria database"}, "values": {"mean_charges_e": {"Ba": 1.17, "Pt": -1.48, "Ge": -0.87}, "mean_basin_volumes_Å3": {"Ba": 30.6, "Pt": 35.5, "Ge": 31.2}}, "ground_state": {"method": "r²SCAN", "program": "our DFT code", "energy_above_hull_meV_per_atom": 60, "magnetic_order": "none"}, "run_times": {"this_property": ["Our DFT code, r²SCAN single point with Bader charges (4 atoms, 1,760 k-points): 77 s on 4 vCPUs (Intel Xeon)."]}}